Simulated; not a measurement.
{"title": "Further dissociation, on bare Pt(111): first MoO₂Cl₂ dissociates at its bond to Cl; and in this step the fragment gives Cl to the face", "sort": "further dissociation", "process": "Steps of this sort occur in chemical vapour and atomic layer deposition. These molecules and this surface are one of many combinations that were calculated for comparison, and need not be a working process.", "equation": "MoO₂Cl* → MoO₂* + Cl*", "notation": "A star marks what is bound to the surface.", "surface": "bare Pt(111), carrying the product of MoO₂Cl₂ → MoO₂Cl* + Cl*. Its Mo atom is bonded to three Pt of the face's own", "molecules": ["MoO₂Cl₂, dichlorodioxomolybdenum"], "series": [{"series": "on several surfaces: first MoO₂Cl₂ dissociates at its bond to Cl; and in this step the fragment gives Cl to the face", "what_changes": "the surface", "here": "bare Pt(111)"}, {"series": "on bare Pt(111): first a precursor of Mo dissociates at its bond to Cl; and in this step the fragment gives Cl to the face", "what_changes": "the rest of the precursor", "here": "MoO₂Cl₂"}, {"series": "on bare Pt(111): MoO₂Cl₂ loses one Cl after another, the first as it arrives from the gas", "what_changes": "the number of ligands already lost", "here": 1}], "method": {"slab": "The slab was cut from the bulk crystal, with 4 atomic layers. The lowest 2 are held at the bulk's places. The cell has r²SCAN+rVV10's own lattice constants. For this record DFT relaxed all but the 32 held atoms of the slab's 69 (MoPt₆₄O₂Cl₂), in a periodic cell of 11.10 by 11.10 Å at 120° (1.07 nm²) that is 22.5 Å high.", "dft": "Plane-wave PAW DFT in our DFT code, with a cutoff of 570 eV (around which the plane waves fade out), a 3×3 mesh of k-points centred on Γ, Gaussian smearing of 0.2 eV and a dipole correction. Structures were converged on r²SCAN+rVV10's own forces, to 0.03 eV/Å unless a doubt says otherwise, by our optimiser, in which a learned potential only chooses the next point. Each energy is then a single point with a search for lower electronic states, magnetic ones included. The values in rev-vdW-DF2 and RPBE are such single points on r²SCAN+rVV10's structures, and not those methods' own minima or saddles. RPBE has no dispersion term, so can put a state that dispersion binds, as it does a large adsorbed molecule, far too high.", "search": "Paths were searched with the potential PET-MAD (PET-MAD-S 1.6, learned from r²SCAN without spin), with D3(BJ) added. From 3 choices of reacting atoms it relaxed 230 poses with the bonds half made, tried to climb from 17 of them to saddles, and drove the bonds from 20 other starts, and found 31 paths, repeats included. The choices were of these sorts: towards a Pt atom bonded to nine Pt; towards a Pt atom bonded to one Mo and nine Pt. A second learned potential made 137 further searches for saddles. 10 of the lowest paths were then tried in DFT. The record gives one that runs downhill from the gas if there is one, and otherwise the lowest, preferring those without side reactions. Each saddle has a negative curvature in DFT, and was followed down on both sides. A lower path, or another reaction altogether, may exist.", "zero_point_terms": "They are harmonic, from the vibrations of 6 atoms at and around the reacting bonds, with all the others held. Each is for r²SCAN+rVV10's own states, and needn't suit a method whose value is between others.", "warnings": "The optimiser's points go through the program's interface for dynamics, which can warn of a trajectory's energy whenever the search jumps to an unrelated structure. A real change of electronic state at a given structure shows against its single point, and is then listed as a doubt."}, "known_errors": ["This sort of step hasn't been checked against measurements. Where 17 of our saddles' energies from the gas were set against experiments, mostly for small molecules on silicon and metals, r²SCAN+rVV10 was off by 0.38 eV on average (70% of their mean size), and too low in 16. On the same structures the error was 0.30 eV (55%) in rev-vdW-DF2, 0.28 eV (51%) in RPBE.", "In 97 random steps of this kind, searched with one potential, a second search with twice the tries found a path more than 0.1 eV lower, or one with no barrier, in 16, where barriers averaged 0.9 eV. Three slower ones hadn't ended, and neither search can find a mechanism that wasn't among its routes.", "On our structures, mostly of non-metals, VASP's single points repeated 133 of r²SCAN+rVV10's barriers to 0.008 eV on average (1% of their mean size), and 159 reaction energies to 0.012 eV (1%). A finer k-mesh moved such values by under 0.01 eV on average (under 1%), and by 0.17 eV at most.", "Energies are electronic ones, extrapolated to no smearing, with no zero-point, thermal or entropy terms and no spin–orbit coupling. They hold for this slab and coverage, and the slab's size wasn't varied for this case."], "doubts": ["Some of these results are doubtful; see the notes after them."], "reacting_bonds": {"site_and_mechanism": "towards a Pt atom bonded to one Mo and nine Pt (as the search began, since a pair that it drew together doesn't meet on the path)", "bonds_to_break": ["Mo65–Cl69"], "pairs_that_the_search_drew_together": ["Cl69–Pt63"]}, "outcome": "Two saddles were found on the path.", "values": [{"quantity": "barrier", "definition": "The energy of saddle 1 less that of the surface before the step. It's the path's largest rise from a minimum to a later saddle. The path itself starts 0.08 eV above the latter, and no barrier between those two was calculated. In RPBE, another of the path's saddles or minima gives a larger value, which is the one given.", "eV": {"r²SCAN+rVV10": 0.69, "rev-vdW-DF2": 0.66, "RPBE": 0.73}, "agreement": "The slab's 2 methods with dispersion span 0.03 eV, or 4% of r²SCAN+rVV10's value.", "zero_point_term_to_add_eV": {"r²SCAN+rVV10": -0.01}}, {"quantity": "reverse barrier", "definition": "The energy of saddle 1 less that of the path's end. It's the largest such rise on the way back from the path's end. In RPBE, another of the path's saddles or minima gives a larger value, which is the one given.", "eV": {"r²SCAN+rVV10": 0.15, "rev-vdW-DF2": 0.11, "RPBE": 0.06}, "agreement": "The slab's 2 methods with dispersion span 0.04 eV, or 27% of r²SCAN+rVV10's value.", "zero_point_term_to_add_eV": {"r²SCAN+rVV10": -0.01}}, {"quantity": "reaction energy", "definition": "The energy of the path's end less that of the surface before the step. It's negative where the step releases energy. The product is the minimum in which this path ends, and may not be the lowest.", "eV": {"r²SCAN+rVV10": 0.54, "rev-vdW-DF2": 0.55, "RPBE": 0.67}, "agreement": "The slab's 2 methods with dispersion agree on the sign, and span 0.01 eV, or 2% of r²SCAN+rVV10's value. RPBE, without dispersion, has the same sign as r²SCAN+rVV10.", "zero_point_term_to_add_eV": {"r²SCAN+rVV10": -0.01}}, {"quantity": "reaction energy to the lowest product found", "definition": "The same equation's energy, to the lowest product of a separate search over sites and conformers, which a learned potential proposed and DFT relaxed. No path to that product was calculated. This case's series take this value. Its route or site, before it relaxed: towards a Pt atom bonded to nine Pt. In it Mo65 is bonded to O67, O66, Pt63, Pt64, Pt52 and Pt59; Cl69 is bonded to Pt54, Pt53 and Pt58.", "eV": {"r²SCAN+rVV10": 0.46, "rev-vdW-DF2": 0.52, "RPBE": 0.69}, "agreement": "The slab's 2 methods with dispersion agree on the sign, and span 0.06 eV, or 13% of r²SCAN+rVV10's value. RPBE, without dispersion, has the same sign as r²SCAN+rVV10."}], "rate_constants": {"about": "log₁₀ of rates in s⁻¹ over one saddle at one site, by harmonic transition-state theory. Each takes its method's energies, and r²SCAN+rVV10's quantum vibrations of the atoms that the zero-point terms cover, with those under 50 cm⁻¹ raised to that. The spread is that of the methods with dispersion. It isn't the whole error, since tunnelling, other paths, anharmonic motion and the other atoms' entropy are left out. None is given where a barrier is too low for the theory, or from a molecule that the method binds by under 3kT. They haven't been checked against measurements, and aren't rates of growth or etching.", "tables": [{"of": "From the surface before the step over saddle 1.", "rates": [{"celsius": 100, "log10_per_second": {"r²SCAN+rVV10": 3.4, "rev-vdW-DF2": 3.8, "RPBE": 3.1}, "spread_in_decades": 0.4}, {"celsius": 200, "log10_per_second": {"r²SCAN+rVV10": 5.4, "rev-vdW-DF2": 5.7, "RPBE": 5.2}, "spread_in_decades": 0.3}, {"celsius": 300, "log10_per_second": {"r²SCAN+rVV10": 6.7, "rev-vdW-DF2": 6.9, "RPBE": 6.5}, "spread_in_decades": 0.2}, {"celsius": 400, "log10_per_second": {"r²SCAN+rVV10": 7.6, "rev-vdW-DF2": 7.8, "RPBE": 7.4}, "spread_in_decades": 0.2}]}, {"of": "Backwards from the path's end over saddle 1.", "rates": [{"celsius": 100, "log10_per_second": {"r²SCAN+rVV10": 10.7, "rev-vdW-DF2": 11.2, "RPBE": null}, "spread_in_decades": 0.5}, {"celsius": 200, "log10_per_second": {"r²SCAN+rVV10": 11.1, "rev-vdW-DF2": 11.5, "RPBE": null}, "spread_in_decades": 0.4}, {"celsius": 300, "log10_per_second": {"r²SCAN+rVV10": 11.3, "rev-vdW-DF2": 11.7, "RPBE": null}, "spread_in_decades": 0.4}, {"celsius": 400, "log10_per_second": {"r²SCAN+rVV10": 11.5, "rev-vdW-DF2": 11.8, "RPBE": null}, "spread_in_decades": 0.3}]}]}, "states": {"about": "All of these are r²SCAN+rVV10's, unless a key names another method. An atom's number is its place in the cell, and a bonded neighbour is any atom within about 1.3 times the sum of the covalent radii, which at a saddle can be a mere contact. Energies count from the surface before the step, with any arriving gas far away. An imaginary wavenumber is from DFT's curvature along a direction that the optimiser's model gave, so its size is a lower limit. A d band's centre is taken from 10 eV below the Fermi level to 5 eV above. The dipole is the whole cell's, and is positive where its positive end is on top.", "in_order": [{"state": "the surface before the step", "is": "a minimum", "energy_eV": 0.0, "lengths_Å": {"Mo65–Cl69": 2.26, "Cl69–Pt63": 3.73}, "bonded_neighbours_Å": {"Pt63": "Mo65 2.47, 9 Pt at 2.70 to 2.94", "Mo65": "O67 1.68, O66 1.77, Cl69 2.26, Pt63 2.47, Pt64 2.83, Pt52 3.18", "Cl69": "Mo65 2.26"}, "bader_charges_e": {"Pt63": -0.28, "Mo65": 2.21, "Cl69": -0.49}, "work_function_eV": 5.88, "d_band_centres_from_the_fermi_level_eV": {"Pt63": -3.01, "Mo65": -0.7}, "dipole_e_Å": -0.04}, {"state": "the path's start", "is": "a minimum", "energy_eV": 0.08, "lengths_Å": {"Mo65–Cl69": 2.32, "Cl69–Pt63": 3.44}, "other_bonds_since_the_reactants": "Pt63–Mo65 and Pt64–O66 parted"}, {"state": "saddle 1", "is": "a saddle", "energy_eV": 0.69, "lengths_Å": {"Mo65–Cl69": 3.51, "Cl69–Pt63": 3.44}, "imaginary_wavenumber_per_cm": 52, "bonded_neighbours_Å": {"Pt63": "Mo65 2.54, 9 Pt at 2.73 to 2.90", "Mo65": "O66 1.69, O67 1.69, Pt52 2.49, Pt63 2.54, Pt64 3.13", "Cl69": "Pt59 2.30"}, "bader_charges_e": {"Pt63": -0.25, "Mo65": 2.17, "Cl69": -0.38}, "work_function_eV": 6.35, "dipole_e_Å": -0.32, "other_bonds_since_the_reactants": "Pt59–Cl69 formed, and Pt64–O66 parted"}, {"state": "intermediate 1", "is": "a minimum", "energy_eV": 0.68, "lengths_Å": {"Mo65–Cl69": 3.95, "Cl69–Pt63": 3.62}, "other_bonds_since_the_reactants": "Pt51–Mo65 and Pt59–Cl69 formed, and Pt64–O66 parted"}, {"state": "saddle 2", "is": "a saddle", "energy_eV": 0.69, "lengths_Å": {"Mo65–Cl69": 4.16, "Cl69–Pt63": 3.71}, "imaginary_wavenumber_per_cm": 38, "bonded_neighbours_Å": {"Pt63": "Mo65 2.51, 9 Pt at 2.72 to 2.93", "Mo65": "O66 1.69, O67 1.70, Pt52 2.49, Pt63 2.51, Pt51 3.18, Pt64 3.21", "Cl69": "Pt59 2.30"}, "bader_charges_e": {"Pt63": -0.27, "Mo65": 2.15, "Cl69": -0.36}, "work_function_eV": 6.36, "dipole_e_Å": -0.32, "other_bonds_since_the_reactants": "Pt51–Mo65 and Pt59–Cl69 formed, and Pt64–O66 parted"}, {"state": "the path's end", "is": "a minimum", "energy_eV": 0.54, "lengths_Å": {"Mo65–Cl69": 4.86, "Cl69–Pt63": 4.11}, "bonded_neighbours_Å": {"Pt63": "Mo65 2.50, 9 Pt at 2.69 to 2.92", "Mo65": "O66 1.69, O67 1.70, Pt52 2.49, Pt63 2.50, Pt51 3.18, Pt64 3.23", "Cl69": "Pt54 2.40, Pt59 2.43"}, "bader_charges_e": {"Pt63": -0.28, "Mo65": 2.15, "Cl69": -0.32}, "work_function_eV": 6.21, "dipole_e_Å": -0.24, "other_bonds_since_the_reactants": "Pt51–Mo65, Pt54–Cl69 and Pt59–Cl69 formed, and Pt64–O66 parted"}]}, "structures": {"about": "Positions in Å of the reacting groups and the atoms that hold them, with the vacuum along +z. The slab is periodic in its plane, so two bonded atoms may be printed a cell apart. The minima and saddles are r²SCAN+rVV10's.", "the path's start": "Pt51 13.86 1.57 12.77; Pt52 12.47 4.02 12.89; Pt54 6.97 -0.84 12.80; Pt59 8.38 1.58 12.78; Pt63 11.12 1.59 12.81; Pt64 9.77 4.02 12.83; Mo65 11.43 3.42 15.17; O66 11.41 4.93 15.93; O67 12.69 2.51 15.84; Cl69 9.46 2.35 15.73", "saddle 1": "Pt51 13.83 1.59 12.77; Pt52 12.48 4.09 12.92; Pt54 6.94 -0.85 12.79; Pt59 8.35 1.58 12.86; Pt63 11.08 1.55 12.87; Pt64 9.75 4.05 12.80; Mo65 11.69 2.88 14.95; O66 10.66 3.82 15.90; O67 12.94 2.22 15.88; Cl69 8.51 1.40 15.15", "saddle 2": "Pt51 13.85 1.58 12.77; Pt52 12.49 4.11 12.92; Pt54 6.95 -0.85 12.79; Pt59 8.37 1.58 12.85; Pt63 11.09 1.54 12.90; Pt64 9.77 4.04 12.82; Mo65 11.85 2.80 14.93; O66 10.70 3.47 15.96; O67 13.15 2.13 15.80; Cl69 8.12 0.95 15.05", "the path's end": "Pt51 13.86 1.58 12.77; Pt52 12.51 4.10 12.93; Pt54 6.98 -0.89 12.85; Pt59 8.44 1.60 12.82; Pt63 11.13 1.53 12.92; Pt64 9.79 4.04 12.83; Mo65 11.87 2.78 14.95; O66 10.68 3.39 15.98; O67 13.17 2.11 15.82; Cl69 7.64 0.40 14.77"}, "notes_on_the_results": {"doubts": ["The program warned of the electronic state or energy of the lowest product (unconfirmed nonmagnetic state).", "The program warned of the electronic state or energy of the surface before the step (unconfirmed nonmagnetic state).", "The program warned of the electronic state or energy of the path's start (unconfirmed nonmagnetic state).", "The program warned of the electronic state or energy of saddle 1 (unconfirmed nonmagnetic state).", "The program warned of the electronic state or energy of intermediate 1 (unconfirmed nonmagnetic state).", "The program warned of the electronic state or energy of saddle 2 (unconfirmed nonmagnetic state).", "The program warned of the electronic state or energy of the path's end (unconfirmed nonmagnetic state)."]}, "run_times": ["search for the lowest product with the learned potential PET-MAD and D3(BJ), 2 runs (69 atoms): 313 to 321 s each on 16 vCPUs (AMD EPYC, Intel Xeon).", "first guesses at the step's saddles with the learned potential PET-MAD and D3(BJ), 2 runs (69 atoms): 352 to 386 s each on 16 vCPUs (AMD EPYC).", "relaxations with a learned potential, and not DFT, 2 runs (69 atoms): 23 to 55 s each on one shared H100.", "checks of the proposed structures with the learned potential PET-MAD and D3(BJ), 3 runs (69 atoms): 21 to 74 s each on 8 vCPUs (AMD EPYC).", "r²SCAN+rVV10 relaxation in our DFT code, with the learned potential PET-MAD choosing the steps, 11 runs (64 to 69 atoms): 132 to 931 s each on 16 vCPUs (AMD EPYC, AMD EPYC 9755, Intel Xeon).", "r²SCAN+rVV10 single point in our DFT code, with a search for lower electronic states, 16 runs (64 to 69 atoms): 1,162 to 5,146 s each on 16 vCPUs (AMD EPYC, Intel Xeon).", "r²SCAN+rVV10 relaxation of a molecule in our DFT code, with the learned potential PET-MAD choosing the steps (5 atoms): 41 s on 8 vCPUs (AMD EPYC).", "r²SCAN+rVV10 single point of a molecule in our DFT code, with a search for lower electronic states (5 atoms): 53 s on 8 vCPUs (AMD EPYC).", "search for the step's paths with the learned potential PET-MAD and D3(BJ) (69 atoms): 2,271 s on 16 vCPUs (AMD EPYC).", "searches for saddles and their ends with a learned potential, and not DFT, 3 runs (69 atoms): 10 to 145 s each on one shared H100.", "turning groups about their bonds, with no energies: 2 s on 4 vCPUs (AMD EPYC).", "r²SCAN+rVV10 search for saddles and their ends in our DFT code, with the learned potential PET-MAD choosing the steps (69 atoms): 16,087 s on 16 vCPUs (AMD EPYC 9755).", "rev-vdW-DF2 single point in our DFT code, with a search for lower electronic states, 2 runs (69 atoms): 387 to 426 s each on 16 vCPUs (AMD EPYC, Intel Xeon).", "RPBE single point in our DFT code, with a search for lower electronic states, 2 runs (69 atoms): 415 to 423 s each on 16 vCPUs (AMD EPYC, Intel Xeon).", "rev-vdW-DF2 single points on 3 structures in our DFT code, with a search for lower electronic states (69 atoms): 1,495 s on 16 vCPUs (AMD EPYC).", "RPBE single points on 3 structures in our DFT code, with a search for lower electronic states (69 atoms): 1,133 s on 16 vCPUs (AMD EPYC).", "r²SCAN+rVV10 force constants by finite differences in our DFT code, 4 runs (69 atoms): 1,227 to 4,406 s each on 16 vCPUs (AMD EPYC, Intel Xeon)."]}